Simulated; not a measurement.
{"formula": "IrAsSe", "space_group": "P2_13", "property": "electric field gradients and quadrupole couplings", "method": {"name": "r²SCAN", "program": "dft", "known_error": "These runs use's own PAW data, which differ from the ground state's."}, "notes": ["The gradients are for atoms at rest. Vzz is the tensor's principal value of largest size. A coupling is the size of eQVzz/h, for the isotope's tabulated quadrupole moment Q (Stone, IAEA, INDC(NDS)-0833, 2021).", "Spin–orbit coupling is left out, which can move the gradients at and beside Ir. In our tests it moved some heavy elements' by next to nothing, and Bi's in Bi₂Se₃ by over half.", "The remaining notes are on the crystal's structure and ground state.", "The gap in r²SCAN is typically 20 to 30% too narrow, by our tests."], "structure": {"cell": {"a": 5.972}, "sites": [["Ir", "4a", 0.005, 0.005, 0.005], ["As", "4a", 0.6193, 0.6193, 0.6193], ["Se", "4a", 0.3831, 0.3831, 0.3831]], "relaxed_in": "r²SCAN", "starting_structure": "a calculated one from the Materials Project"}, "values": {"sites": {"Ir": {"Vzz_1e21_V_per_m2": -6.98, "asymmetry": 0.0, "Vzz_axis": "along ⟨111⟩", "isotope": "191Ir", "quadrupole_coupling_size_MHz": 138, "highest_NQR_line_MHz": 68.9}, "As": {"Vzz_1e21_V_per_m2": 25.2, "asymmetry": 0.0, "isotope": "75As", "quadrupole_coupling_size_MHz": 189, "highest_NQR_line_MHz": 94.7}, "Se": {"Vzz_1e21_V_per_m2": 10.2, "asymmetry": 0.0}}}, "ground_state": {"method": "r²SCAN", "program": "dft", "energy_above_hull_meV_per_atom": 8, "magnetic_order": "none"}, "notes_on_the_results": {"notes": ["Among the atoms of Ir, Vzz lies along 4 different directions.", "By Löwdin's projections in the DFT code, Ir's d orbitals hold 8.01 electrons, and dxy + dx²−y² − (dxz + dyz)/2 − dz² is −0.14, with z along the axis of Vzz. These counts move charge from anions to cations, so they compare only between sites with like neighbours, and to about 0.03 electron. A positive imbalance makes Vzz more positive, but uneven p orbitals, which aren't counted, often outweigh it.", "The gradient at Ir is less sure than the known error says.", "The remaining notes are on the crystal's structure and ground state.", "The crystal lies 8 meV per atom above another structure of this formula, one from OQMD in space group Pca2_1."]}, "run_times": {"this_property": ["r²SCAN single point with electric field gradients (12 atoms, 250 k-points): 21 s on 4 vCPUs (Intel Xeon).", "r²SCAN single point (12 atoms, 250 k-points): 24 s on 4 vCPUs (AMD EPYC).", "Together these used 3.0 vCPU-minutes."]}}